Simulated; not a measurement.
{"formula": "AlW2MoO8", "space_group": "P2/c", "property": "altermagnetism and spin splitting", "method": {"name": "r²SCAN+U (U = 3 eV on W and 2.7 eV on Mo)", "program": "dft", "known_error": "Its classing of a given order agreed with a second analysis for all 137 antiferromagnets in our tests, so it is as sure as the calculated order and structure."}, "notes": ["The values leave out spin–orbit coupling.", "The remaining notes are on the crystal's structure and ground state.", "The gap in r²SCAN+U may be too narrow, but a U on Mo or W can also open a gap in a crystal that is really a metal.", "The magnetic orders were compared without spin–orbit coupling, which is strong on W, and can change which is lowest.", "r²SCAN+U can choose the wrong magnetic order, or give one to a crystal that really has none."], "caution": "The crystal's structure or ground state is in some doubt; see the notes after the results.", "structure": {"cell": {"a": 5.115, "b": 5.579, "c": 10.339, "beta": 118.26}, "sites": [["Al", "2e", 0, 0.166, 0.25], ["W", "4g", 0.2576, 0.3404, 0.0026], ["Mo", "2f", 0.5, 0.8625, 0.25], ["O", "4g", 0.1916, 0.3867, 0.6066], ["O", "4g", 0.1984, 0.1351, 0.1392], ["O", "4g", 0.2546, 0.1167, 0.8688], ["O", "4g", 0.3023, 0.3773, 0.3807]], "relaxed_in": "r²SCAN+U (U = 3 eV on W and 2.7 eV on Mo)", "starting_structure": "a calculated one from the Alexandria database"}, "values": {"is_altermagnet": false, "largest_spin_moment_within_a_sphere_μB": 1.67, "best_other_order_less_best_altermagnet_meV_per_magnetic_atom": -29}, "ground_state": {"method": "r²SCAN+U", "program": "dft", "energy_above_hull_meV_per_atom": 66, "magnetic_order": "antiferromagnetic"}, "notes_on_the_results": {"notes": ["In the calculated order, spins are opposed in all of the Mo–W pairs at 3.49 Å and in all at 3.56 Å. The real crystal's pattern can be another.", "It isn't an altermagnet, since a translation takes one spin's atoms to the other's, which makes the two spins' bands the same at every k-point. Of the orders that were searched, the best altermagnet lies 29 meV per magnetic atom higher. That compares the best order of each sort on the structure and k-points of the search's rougher runs, and so leaves out what each gains by relaxing.", "The remaining notes are on the crystal's structure and ground state.", "A U works against bonds between atoms of Mo or W, and favours moments in their place. In this crystal, atoms of Mo or W have moments, and their polyhedra share edges or faces. Not all such neighbours really bond. But if these do, their moments, their couplings and the gap may be false, and a form with shorter bonds may be more stable. An oxide may also seem much more stable than it is: of 36 with such moments, the U lowered the energy above the hull in 28, and by over 100 meV per atom in 11."]}}